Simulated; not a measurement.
{"formula": "TeO3", "space_group": "P6_322", "property": "elastic stiffness", "method": {"name": "r²SCAN, from the stresses under strains of about 1% with the atoms relaxed, at 0 K", "program": "dft", "known_error": "In our tests of r²SCAN on semiconductors and insulators without moments, the bulk modulus was typically 6% from the measured one (167 crystals), and the shear modulus 4%, mostly too high (57)."}, "notes": ["The constants are the independent ones, in Voigt's notation, with x along a and y in the plane of a and b.", "The first three moduli are a polycrystal's, as Hill's means of Reuss's and Voigt's bounds, and they give the sound speeds and the Debye temperature. The hydrostatic bulk modulus is a single crystal's, in the limit of zero pressure. The minimum conductivity is Cahill's estimate of what vibrations alone would carry in the same solid fully disordered, at high temperature, and isn't the crystal's.", "An elastically stable crystal can still have unstable vibrations.", "The values leave out spin–orbit coupling."], "values": {"bulk_modulus_GPa": 161, "shear_modulus_GPa": 118, "young_modulus_GPa": 284, "poisson_ratio": 0.21, "elastically_stable": true, "elastic_constants_GPa": {"C11": 264, "C12": 86.8, "C13": 104, "C33": 349, "C44": 166}, "density_g_per_cm3": 6.65, "hydrostatic_bulk_modulus_GPa": 159, "bulk_modulus_bounds_GPa": [159, 163], "shear_modulus_bounds_GPa": [113, 123], "universal_anisotropy_index": 0.47, "bulk_over_shear_modulus": 1.36, "young_moduli_along_x_y_z_GPa": [220, 220, 287], "linear_compressibilities_along_x_y_z_per_TPa": [2.43, 2.43, 1.42], "longitudinal_sound_speed_km_per_s": 6.92, "transverse_sound_speed_km_per_s": 4.21, "mean_sound_speed_km_per_s": 4.65, "debye_temperature_K": 624, "minimum_lattice_thermal_conductivity_W_per_m_K": 1.7}, "measured": ["Measured on TeO3 (α): density 5.07 g/cm³.", "Measured on TeO3 (R-3c): density 5.07 g/cm³.", "Measured on TeO3 (amorphous): density 5075 kg/m³."], "structure": {"cell": {"a": 4.77, "c": 4.45}, "sites": [["Te", "2c", "1/3", "2/3", 0.25], ["O", "6g", 0.3395, 0, 0]], "relaxed_in": "r²SCAN", "starting_structure": "a calculated one from the Open Quantum Materials Database"}, "ground_state": {"method": "r²SCAN", "program": "dft", "energy_above_hull_meV_per_atom": 76, "magnetic_order": "none"}, "notes_on_the_results": {"notes": ["The remaining notes are on the crystal's structure and ground state.", "The crystal lies 76 meV per atom above another structure of this formula, a measured one (COD 7035629) in space group R-3c.", "At its size, the gap in r²SCAN is typically 20 to 40% too narrow, by our tests, and can be under half the real one."]}, "run_times": {"this_property": ["r²SCAN relaxation in a fixed cell for the elastic constants, 3 runs (8 atoms, 9×9×9 k-mesh): from 12 s (1 step) to 16 s (3 steps) on 4 vCPUs (AMD EPYC), summing to 41 s.", "r²SCAN relaxation in a fixed cell for the elastic constants, 2 runs (8 atoms, 9×9×9 k-mesh, 5 steps): 17 to 20 s each on 16 vCPUs (AMD EPYC).", "Together these used 13 vCPU-minutes."]}}